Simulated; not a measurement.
{"formula": "FeRh2IrO8", "space_group": "Cmmm", "property": "magnetic ground state among collinear orders", "method": {"name": "r²SCAN+U (U = 2.5 eV on Fe)", "program": "dft", "known_error": "On oxides and halides with a U in our tests, it told rightly whether a magnet has a net moment or is an antiferromagnet in 158 of 184, missed measured ordered moments by 0.3 μB on average, and gave an order to 10 of 11 that really have none. Its competing phases and elements may have used one too. Put on one zero, their energies agreed within 0.13 meV per atom in nine of ten, but about one magnetic run in fifty ended in another state."}, "notes": ["The moments are spins alone, and a site's is that within a sphere whose radius is about 0.4 of its atom's shortest bond.", "A label such as O1 counts that element's sites, in the structure's order.", "The values with spin–orbit coupling rest on a further run, with no atom moved and the spins started along c. All the others leave it out."], "caution": "Some of these results are doubtful; see the notes after them.", "values": {"magnetic_order": "antiferromagnetic", "kind_of_order_is_decided_in_this_method": true, "net_moment_μB_per_formula_unit": 0.0, "site_moments_μB": {"Fe": [3.9, -3.9], "Rh": [0.28, -0.28], "O1": [0.13, -0.13]}, "with_spin_orbit": {"sizes_of_spin_moments_μB": {"Fe": 3.9, "Rh": 0.29}}, "without_it_on_the_same_k_points": {"sizes_of_spin_moments_μB": {"Fe": 3.9, "Rh": 0.29}}, "list_of_orders": [{"order": "the ground state's order (spins opposed in all of the Fe–Fe pairs at 4.50 Å and all at 6.18 Å)", "energy_meV_per_magnetic_atom": -17.0}, {"order": "spins opposed in all of the Fe–Fe pairs at 4.50 Å and none at 6.18 Å", "energy_meV_per_magnetic_atom": -5.6}, {"order": "spins opposed in half of the Fe–Fe pairs at 4.50 Å and none at 6.18 Å", "energy_meV_per_magnetic_atom": -2.6}, {"order": "parallel spins", "energy_meV_per_magnetic_atom": 0}]}, "structure": {"cell": {"a": 6.365, "b": 6.375, "c": 6.189}, "sites": [["Fe", "2a", 0, 0, 0], ["Rh", "4l", 0, 0.5, 0.2488], ["Ir", "2d", 0, 0, 0.5], ["O", "4g", 0.3084, 0, 0], ["O", "4h", 0.3014, 0, 0.5], ["O", "8n", 0, 0.1942, 0.2533]], "relaxed_in": "r²SCAN+U (U = 2.5 eV on Fe)", "starting_structure": "a calculated one from the Alexandria database"}, "ground_state": {"method": "r²SCAN+U", "program": "dft", "energy_above_hull_meV_per_atom": 23}, "notes_on_the_results": {"notes": ["By their coarse meshes of k-points, the list's energies can be several meV off.", "Spins are opposed in all of the Fe–Fe pairs at 4.50 Å and in all at 6.19 Å.", "This is the lowest state found from 20 collinear starts. The list's distances and energies, per Fe, are from rougher runs with fewer k-points, on the structure relaxed from parallel spins. With the two compared states relaxed and with the full k-points, this state lies 18.3 meV per Fe below parallel spins. The list leaves out further states, from +0.1 up.", "The electrons with a U may settle in several states, and this is the lowest that a search found in this cell.", "The crystal comes out as a metal with its U, which suits insulators: a U favours moments, and an order of charges or orbitals that would open a gap can be missed."]}}